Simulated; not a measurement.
{"formula": "AgInTeSe", "space_group": "Cc", "property": "point defect", "of": {"defect": "Pm on Ag's site"}, "method": {"name": "r²SCAN+rVV10 supercell at one k-point, searched from several starting structures in PBEsol, corrected for its size, and set against HSE06's band edges, with the 4f electrons of Pm held in the core, as many as Pm³⁺ has", "program": "VASP 6.6.1, with our DFT code for the band edges and the permittivity, and pydefect 0.10.1 for the correction", "known_error": "This sort of defect wasn't checked systematically, but donors' levels deeper than 0.1 eV were 0.4 eV from measured ones on average, and anion vacancies' 0.6 eV; any level at which the 4f shell of Pm gains or loses an electron is missing, and so is any charge that needs one; formation energies were 0.5 eV off for Schottky and Frenkel pairs, nearly all in halides, and a like calculation of neutral oxygen vacancies was 0.8 eV off."}, "notes": ["Charges from +2 to 0 were calculated, in a supercell of 48 atoms whose images lie 11.7 Å apart. There, at one mean-value k-point, away from Γ, VASP relaxed eleven defect structures with PBEsol, and then, with r²SCAN+rVV10, the best at each charge that the defect held. A relaxation stops, often at its first step in the second functional, once it is predicted to gain under 4 meV more in the first or 8 meV in the second, and that gain is counted. One that runs out of steps may have up to 50 meV left. The size correction (after Kumagai and Oba) uses a static permittivity of 10.3 to 11.2 by axis, from our DFT code's perturbation theory with r²SCAN. That functional gives this crystal a direct gap of only 0.48 eV, so the permittivity is a rough one, from a coarse k-mesh that avoids the points of high symmetry.", "Only the nearest neighbours are listed, so longer bonds may be left out.", "The remaining notes are on the crystal's structure and ground state.", "r²SCAN+rVV10 puts Cu's and Ag's filled d levels too high, so such a compound's gap is typically 0.6 to 1.1 eV too narrow, and can close.", "With spin–orbit coupling a gap in r²SCAN+rVV10 is usually too narrow, so it needn't be nearer the real one than the gap without."], "caution": "Some of these results are doubtful; see the notes after them.", "structure": {"cell": {"a": 8.888, "b": 8.899, "c": 7.527, "beta": 125.23}, "sites": [["Ag", "4a", 0, 0.1396, 0], ["In", "4a", 0.0198, 0.383, 0.4984], ["Te", "4a", 0.135, 0.1214, 0.7482], ["Se", "4a", 0.1362, 0.3796, 0.2495]], "relaxed_in": "r²SCAN+rVV10", "starting_structure": "a calculated one from the Open Quantum Materials Database"}, "values": {"host_band_gap_eV": 0.92, "stable_charges": [2, 0], "further_charges_may_be_stable": true, "transition_levels": [{"charges": "+2/0", "above_valence_band_eV": 0.88, "below_conduction_band_eV": 0.04}], "formation_energy_with_fermi_level_at_valence_band_top_eV": {"+2": 1.23, "0": 2.99}, "formation_energy_with_fermi_level_in_mid_gap_eV": 2.15, "growth_for_these_energies": {"favours_the_defect": "most", "chemical_potentials_from_elements_at_0_K_eV": {"Pm": -4.73, "Ag": 0.0}, "in_equilibrium_with": ["the phases into which the crystal would decompose, in its place", "elemental Ag", "solid Ag₂Te from the Materials Project", "solid AgIn₃Se₅ (structure by analogy)", "solid AgInTe₂ from the Materials Project", "solid Pm₃InSe₆ (structure by analogy)"]}}, "ground_state": {"method": "r²SCAN+rVV10", "program": "our DFT code", "energy_above_hull_meV_per_atom": 7, "magnetic_order": "none"}, "notes_on_the_results": {"notes": ["Aligned by the mean electrostatic potential, HSE06's valence-band top lies 0.29 eV below r²SCAN+rVV10's, and its conduction-band bottom 0.20 eV above r²SCAN+rVV10's, whose gap is 0.43 eV with the supercell's settings. These values leave out spin–orbit coupling, which narrows the ground state's gap by 0.10 eV. Unless it is said below, a deep level stays put while those edges move, so its depth changes by that edge's shift.", "The level (+2/0) takes more than one electron at once, but there the charge +1 lies 0.00 eV higher by a hydrogen-like estimate, so near that a negative U isn't shown.", "At a charge of +2, it has 2 Se at 2.80 Å and 2 Te at 3.00 Å, where Ag had 2 Se at 2.64 Å and 2 Te at 2.78 Å. At a charge of 0, it has 2 Se at 2.75 to 2.85 Å, 2 Te at 3.11 to 3.23 Å and 1 In at 3.17 Å, where Ag had 2 Se at 2.64 Å and 2 Te at 2.78 Å, and lies 0.9 Å off the site, and one Se atom has moved 0.9 Å away from the defect's site.", "These energies put the crystal 7 meV per atom above its competing phases of other formulas, which is within the functional's error, so it is taken as level with them, which narrows the chemical potentials' range or fixes them.", "The 4f electrons of Pm are held in the core, so any band edge, level or trapping that they would bring is left out. No run was made at a negative charge, since the search stops where PBEsol shows no level of the defect's own for more electrons, so such a state isn't ruled out."]}, "run_times": {"this_property": ["Our DFT code, r²SCAN single point, 2 runs (8 atoms): 12 s (36 k-points) and 30 s (180 k-points) on 4 vCPUs (AMD EPYC).", "Our DFT code, r²SCAN single point with band energies (8 atoms, 100 k-points, bands at 146 k-points): 18 s on 16 vCPUs (AMD EPYC).", "Our DFT code, r²SCAN single point with band energies (8 atoms, 100 k-points, bands at 5 k-points): 19 s on 4 vCPUs (AMD EPYC).", "Our DFT code, HSE06 single point with band energies (8 atoms, 75 k-points, bands at 1 k-point): 2.7 min on 16 vCPUs (AMD EPYC).", "Our DFT code, HSE06 single point (8 atoms, 75 k-points): 2.3 min on 16 vCPUs (AMD EPYC).", "Our DFT code, r²SCAN single point with band energies (8 atoms, 75 k-points, bands at 4 k-points): 14 s on 4 vCPUs (AMD EPYC).", "Our DFT code, r²SCAN DFPT permittivity and Born charges with their ground state (8 atoms, 32 k-points): 2.3 min on 16 vCPUs (AMD EPYC).", "Our DFT code, r²SCAN DFPT Γ-point phonons with their ground state (8 atoms, 32 k-points): 12 min on 16 vCPUs (AMD EPYC).", "pydefect, finite-size charge corrections, 13 runs: 2 to 4 s each on 4 vCPUs (AMD EPYC), summing to 31 s.", "Its runs, timed or not, include those on the perfect crystal, and any on an element, but not those behind its hull of competing phases."]}}